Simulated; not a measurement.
{"formula": "Ba3GaSb", "space_group": "C2/m", "property": "electric field gradients and quadrupole couplings", "method": {"name": "r²SCAN+rVV10", "program": "dft", "known_error": "In our tests on 74 crystals, none a known magnet or with a U, 83 quadrupole couplings lay typically 10% from the measured ones, but small ones can be far off, and in four salts with nearly degenerate d orbitals Fe's Mössbauer splittings were mostly 1.6 to 3 times too large."}, "notes": ["The gradients are for atoms at rest. Vzz is the tensor's principal value of largest size. A coupling is the size of eQVzz/h, for the isotope's tabulated quadrupole moment Q (Stone, IAEA, INDC(NDS)-0833, 2021). A site's number counts its element's sites in the structure's order.", "Spin–orbit coupling is left out, which can move the gradients at and beside Sb. In our tests it moved some heavy elements' by next to nothing, and Bi's in Bi₂Se₃ by over half.", "The gradients are those of the magnetic state, whose order, uneven filling of the orbitals or slight distortion can give a site a gradient or an asymmetry that the structure's symmetry forbids. Where it makes a site's atoms differ, the largest is given. An NQR line leaves out the hyperfine field of that order, which would split it."], "caution": "Some of these results are doubtful; see the notes after them.", "structure": {"cell": {"a": 18.238, "b": 4.66, "c": 9.651, "beta": 95.49}, "sites": [["Ba", "4i", 0.0482, 0, 0.1669], ["Ba", "4i", 0.2397, 0, 0.8157], ["Ba", "4i", 0.3937, 0, 0.4387], ["Ga", "4i", 0.215, 0, 0.4409], ["Sb", "4i", 0.3934, 0, 0.0785]], "relaxed_in": "r²SCAN+rVV10", "starting_structure": "a calculated one from the Alexandria database"}, "values": {"sites": {"Ba1": {"Vzz_1e21_V_per_m2": 6.63, "asymmetry": 0.81, "isotope": "137Ba", "quadrupole_coupling_size_MHz": 37.8, "highest_NQR_line_MHz": 20.9}, "Ba2": {"Vzz_1e21_V_per_m2": 4.43, "asymmetry": 0.4, "isotope": "137Ba", "quadrupole_coupling_size_MHz": 25.3, "highest_NQR_line_MHz": 13.0}, "Ba3": {"Vzz_1e21_V_per_m2": 9.56, "asymmetry": 0.23, "isotope": "137Ba", "quadrupole_coupling_size_MHz": 54.6, "highest_NQR_line_MHz": 27.5}, "Ga": {"Vzz_1e21_V_per_m2": 1.75, "asymmetry": 0.62, "isotope": "69Ga", "quadrupole_coupling_size_MHz": 7.22, "highest_NQR_line_MHz": 3.83}, "Sb": {"Vzz_1e21_V_per_m2": 3.9, "asymmetry": 0.25, "Vzz_axis": "towards a neighbouring Ba", "isotope": "121Sb", "quadrupole_coupling_size_MHz": 51.2, "highest_NQR_line_MHz": 15.2}}}, "ground_state": {"method": "r²SCAN+rVV10", "program": "dft", "energy_above_hull_meV_per_atom": 88, "magnetic_order": "ferromagnetic", "kind_of_order_is_decided_in_this_method": false}, "notes_on_the_results": {"notes": ["By Löwdin's projections, Sb's p orbital along the axis of Vzz holds 1.31 electrons, and the two across it 1.30 each on average. These counts move charge from anions to cations, so they compare only between sites with like neighbours, and to about 0.03 electron. In our tests an imbalance of under 0.2 electron followed the gradient poorly.", "At Ba1, Ba2, Ba3 and Ga, a coarser mesh of k-points may change the gradient by up to a quarter, or by 0.04 × 10²¹ V/m² where it is small.", "Where the asymmetry is near 1, Vzz's sign and axis say little.", "The remaining notes are on the crystal's structure and ground state.", "The crystal's relaxation began in space group P-1 with 10 atoms in the primitive cell, and ended within 0.03 Å of the higher symmetry of space group C2/m.", "The magnetic order is undecided, since a rougher run with opposed spins, which are slight within the atomic spheres, ended near or below parallel spins and wasn't followed up. DFT often gives a metal weak moments that the real one lacks, so this one's may not be real."]}, "run_times": {"this_property": ["r²SCAN+rVV10 single point with electric field gradients, 2 runs (10 atoms, spin-polarised): 4.3 min (504 k-points) and 5.9 min (1,008 k-points) on 16 vCPUs.", "r²SCAN+rVV10 single point (10 atoms, 288 k-points, spin-polarised): 2.9 min on 16 vCPUs (AMD EPYC).", "Together these used 3.5 vCPU-hours."]}}